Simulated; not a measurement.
{"formula": "Rh6IrPt5", "space_group": "Immm", "property": "orbital make-up of the electronic states", "method": {"name": "r²SCAN, with Löwdin's projections of the states", "program": "our DFT code", "known_error": "In our tests on 61 crystals, our DFT code and VASP agreed within 0.05 eV on a centre and 1 point on a share nine times in ten, but another choice of orbitals often changes a share by 10 to 60% of itself, and typically moves a centre by 0.1 eV, or by 0.3 for an early metal's d and 0.7 for a metal's p."}, "notes": ["Our DFT code projects the states on free atoms' orbitals, made orthogonal by Löwdin's method, and our own script averages over energy, so counts and shares are approximate.", "A shell's centre is the mean energy of the middle 80% of its filled states, over all its element's atoms, and its marks are the means around their 10% and 90% points. Its count includes its share of the bonds, so a formally empty shell has one too.", "Energies are from the Fermi level, and states are counted down to −12 eV. A shell may have gaps between its marks, so its centre is a mean and needn't be a level. Weight in a distant band can pull a mark far out, and the centre too.", "Densities of states are of both spins, and are converged to about 5%, except beside narrow peaks and in dips. Those at the Fermi level are averaged over about 0.1 eV, so beside a steep edge they take in its tail.", "The rest of the states lies in shells that aren't named, such as most elements' outer s, or in no orbital, as between the atoms. Most metals' empty p shells aren't projected on, so their neighbours' counts and shares take in part of that weight.", "These states are calculated without spin–orbit coupling, which would split Ir 5d and Pt 5d."], "values": {"filled_shells": {"Rh 4d": {"electrons_per_atom": 8.2, "centre_eV": -2.93, "lower_mark_eV": -5.9, "upper_mark_eV": -0.6}, "Ir 5d": {"electrons_per_atom": 7.8, "centre_eV": -3.67, "lower_mark_eV": -6.3, "upper_mark_eV": -0.8}, "Pt 5d": {"electrons_per_atom": 8.8, "centre_eV": -3.95, "lower_mark_eV": -6.2, "upper_mark_eV": -1.0}}, "states_at_the_fermi_level_per_eV_per_atom": 1.48, "mean_states_per_eV_per_atom_in_ranges_from_the_fermi_level": {"−1.5 to 0 eV": 1.22, "−0.3 to 0 eV": 1.32, "0 to 0.3 eV": 1.71, "0 to 1.5 eV": 0.87}, "shares_at_the_fermi_level_percent": {"Rh 4d": 55, "Pt 5d": 34, "Ir 5d": 8, "the rest": 4}, "states_at_the_fermi_level_per_eV_per_atom_of_its_element": {"Rh 4d": 1.62, "Ir 5d": 1.4, "Pt 5d": 1.21}}, "structure": {"cell": {"a": 3.856, "b": 7.728, "c": 11.598}, "sites": [["Rh", "4g", 0, 0.2458, 0], ["Rh", "8l", 0, 0.2517, 0.3349], ["Ir", "2b", 0, 0.5, 0.5], ["Pt", "2c", 0.5, 0.5, 0], ["Pt", "4i", 0, 0, 0.165], ["Pt", "4j", 0.5, 0, 0.3338]], "relaxed_in": "r²SCAN", "starting_structure": "a calculated one from the Alexandria database"}, "ground_state": {"method": "r²SCAN", "program": "our DFT code", "energy_above_hull_meV_per_atom": 16, "magnetic_order": "none"}, "notes_on_the_results": {"notes": ["Within 1.5 eV of the Fermi level the density of states, per eV and atom and averaged over about 0.1 eV, is highest (1.75) at +0.20 eV. Within 1.5 eV of the Fermi level it is lowest (0.24) at +1.15 eV."]}, "run_times": {"this_property": ["Our DFT code, r²SCAN single point with density of states (12 atoms, 10×10×10 k-mesh, 19×19×19 k-mesh for the density of states): 4.0 min on 16 vCPUs (Intel Xeon)."]}}